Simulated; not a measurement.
{"subject": "A step of wet etching: the Si–O bond of Si(OH)₃–OSiH₃, attacked in water by two HF, with 3 further water molecules", "context": "The cluster is a free molecule that stands for one site of SiO₂, with no lattice to hold it. The etchant is met in concentrated HF. Clusters and etchants are crossed systematically, so this needn't be a workable etch, and one step's rate isn't a film's etch rate.", "cluster_smiles": "O[Si:1](O)(O)[O:2][SiH3]", "etchant_smiles": "[FH:3].F", "numbered_atoms": "1 is the centre, 2 leaves it, and 3 or an atom like it attacks. Protons on N, O, S and halogens are free to move, so the names are of the starting forms.", "total_charge": 0, "method": {"search": "A learned potential (OrbMol-v2), with a correction for the solvent that we fitted to DFT, searched at random for the complexes, intermediates and saddles, with protons passing directly or by way of the other molecules. It kept only paths on which the named etchant breaks the named bond, though a water may bind the centre too, and which leave the cluster's other bonds whole. So an attack by another of the molecules, on another bond or on a capping group may be faster. Most of that search ran on a quicker network that we taught to copy the potential, which then refined the lowest. All structures are closed shells, so no path by way of radicals, or of the solid's own electrons and holes, was searched.", "structures_and_vibrations": "B3LYP-D4 in PySCF, in a C-PCM continuum of water with SMD's radii (but at least 2 Å for metals), then converged the lowest candidates, followed each saddle downhill to both its ends by relaxations in short steps, and gave the vibrations, by differences of its forces. Its basis is def2-SVP on H to F, and def2-TZVP on heavier atoms without the main groups' f functions, with diffuse functions on N, chalcogens and halogens. Every structure, vibration and energy here is from DFT or beyond. ", "energies": "Final energies are single points by PySCF, in the def2-TZVPD basis with density fitting, in SMD's continuum of water at 25 °C, with SMD18's radii for Br and I and at least 2 Å for each metal. Elements past Kr have def2's scalar-relativistic core potentials, and there is no other relativity, no spin–orbit coupling and no counterpoise correction. The second continuum is C-PCM, with 1.2 times the van der Waals radii (1.32 Å for H, and at least 2.4 Å for metals) and no surface tensions. The values in a vacuum are on the same structures. There most ions with two or more negative charges don't bind their last electrons, which only the basis holds in. CCSD(T) is a composite estimate of its basis limit in a vacuum, with ωB97M-V's solvation energy added: Hartree–Fock in quadruple zeta, MP2's correlation extrapolated from triple and quadruple zeta (both by PySCF), and Psi4's DLPNO-CCSD(T) less its local MP2 in triple zeta, with its normal cut-offs, but for a tight one on pairs and looser ones on triples. The bases are jun-cc-pV(n+d)Z for H, B to F and Al to Cl, cc-pwCVnZ for the d block, and aug-cc-pwCVnZ less its highest diffuse shell for the heavier p block, with core potentials from Cu on. The d block's outer cores and the heavier p block's d shells are correlated, and other cores are frozen. On 14 small reactions of ours, the local approximation was 0.014 eV (0.6% of their mean size) from canonical CCSD(T) on average, and at most 0.04 eV (3%), and bound every complex a little too weakly.", "charges_and_bond_orders": "Charges, Wiberg's bond orders (both in intrinsic atomic orbitals) and frontier levels are ωB97M-V's in SMD. Atoms are numbered by their lines in that point's own structure, and angles are in degrees.", "free_energies": "A free energy adds to each method's energy the zero-point and thermal terms of a rigid rotor and harmonic oscillator, with Grimme's free-rotor entropy for soft modes, at 1 mol/L. Each state is the lowest arrangement that was found for it, with no symmetry number or entropy of conformers, so values are for one bond. Changes of conformer and of hydrogen bonds, the moves of protons away from an intermediate's centre or within the reactants' and products' complexes, and a metal's uptake of water are all taken to be fast.", "barriers_and_rates": "The barrier is the largest rise in free energy along the path, from the separate reactants, their complex, or any intermediate that is reached before that rise's top. B3LYP-D4, with estimated thermal terms, judges which minima off the path are so reached. But where such a minimum seemed deep enough to raise the barrier, and its way in lay within about 30 kJ/mol of that top, ωB97M-V at 25 °C settles it for all methods. Every method's barrier is along the path that is lowest by ωB97M-V, which needn't be its own lowest. Rates are Eyring's, with no tunnelling or recrossing. The continuum is that of pure water at 25 °C at every temperature, which is a rough stand-in for a hot or concentrated bath, and its own entropy is counted in the energy. Bringing molecules together costs a gas's entropy here, so a barrier from the separate reactants probably grows too fast with temperature, by roughly 15 kJ/mol in 100 K, and these rates give no reliable activation energy."}, "known_errors": "These calculations missed their check against measurements, in every method. On 31 measured rates of molecules in water, ωB97M-V's barriers are 13 kJ/mol (17%) off on average, which is over a hundredfold in rate. It orders 49 of 53 clearly different pairs of molecules' rates rightly, but its differences are about as far off as the measured ones are large. Against 19 etch rates of Si, Ge and their compounds, each taken as one site's barrier, it's 27 kJ/mol (30%) off, and orders only 16 of 21 clear pairs rightly, so it doesn't predict selectivities. Its 22 activation energies are 30 kJ/mol (51%) too low on average. No molecule tested an oxidation, fluoride's attack on Si, or any bond of Si or Ge but Si–O, and nothing tested HfO₂, ZrO₂, a low-k film or any III–V compound but AlN. For Si–O bonds, ωB97M-V's barriers are 13 kJ/mol (19%) too high on average for four methylsiloxanes with H₃O⁺ and OH⁻, but 30 (30%) too low against six etch rates of silica. In our own tests, three new searches in place of the one, with an earlier and less thorough way of following them up, moved 102 barriers by 4 kJ/mol (6%) on average, 13 of them by over 10, and by at most 26. Converging and vibrating the structures again in a triple-zeta basis on every atom moved 21 smaller cases' barriers by 1.2 kJ/mol (1.4%) on average, and by at most 4. The forces leave out the grid's response. Adding it, on a finer grid, moved 34 structures' free energies by 0.3 kJ/mol on average (0.4% of a typical barrier), and by at most 3.", "separate_reactants": {"about": "The zero of every level is the cluster alone at 1 mol/L, and the etchant together with its waters at 1 mol/L, each in the continuum. That leaves out the coming together of HF and HF from a dilute bath, whose free energy is +4 kJ/mol by ωB97M-V at 1 mol/L, from three waters round each.", "cluster": {"centre": "Si2", "centre's_charge": 1.97, "centre's_neighbours": [{"atoms": "Si2–O5", "group": "O(Si), which leaves", "length_ang": 1.618, "bond_order": 0.72, "charge": -1.03, "hydrogen_bonds_accepted": 0}, {"atoms": "Si2–O1", "group": "OH", "length_ang": 1.633, "bond_order": 0.75, "charge": -0.91, "hydrogen_bonds_accepted": 0, "angle_from_the_leaving_atom": 112}, {"atoms": "Si2–O3", "group": "OH", "length_ang": 1.638, "bond_order": 0.75, "charge": -0.92, "hydrogen_bonds_accepted": 0, "angle_from_the_leaving_atom": 105}, {"atoms": "Si2–O4", "group": "OH", "length_ang": 1.633, "bond_order": 0.75, "charge": -0.91, "hydrogen_bonds_accepted": 0, "angle_from_the_leaving_atom": 112}], "highest_filled_eV": -11.136, "lowest_empty_eV": 0.59}, "etchant_with_its_waters": {"molecules": "2 HF + 3 H₂O", "highest_filled_eV": -11.835}}, "mechanism": "associative: the centre takes a new group, and the bond breaks afterwards", "lowest_path_found": [{"point": "the reactants' complex", "molecules": "Si₂H₆O₄ + HF₂⁻ + H₃O⁺ + 2 H₂O", "free_energy_at_25_C_kJ_per_mol": {"ωB97M-V": 21.9, "PBE0-D3(BJ)": 16.1, "r²SCAN-D4": 10.1, "LC-ωPBE-D3(BJ)": 23.2, "CCSD(T)": 29.6, "ωB97M-V in C-PCM": 28.0}, "energy_without_thermal_terms_by_ωB97M-V_kJ_per_mol": -42.0, "centre": "Si2", "centre's_charge": 1.96, "centre's_neighbours": [{"atoms": "Si2–O5", "group": "O(Si), which leaves", "length_ang": 1.613, "bond_order": 0.74, "charge": -1.02, "hydrogen_bonds_accepted": 0}, {"atoms": "Si2–O1", "group": "OH", "length_ang": 1.659, "bond_order": 0.68, "charge": -0.87, "hydrogen_bonds_accepted": 1, "angle_from_the_leaving_atom": 108}, {"atoms": "Si2–O3", "group": "OH", "length_ang": 1.629, "bond_order": 0.77, "charge": -0.93, "hydrogen_bonds_accepted": 0, "angle_from_the_leaving_atom": 108}, {"atoms": "Si2–O4", "group": "OH", "length_ang": 1.625, "bond_order": 0.77, "charge": -0.93, "hydrogen_bonds_accepted": 0, "angle_from_the_leaving_atom": 110}], "imaginary_modes_counted_as_real_per_cm": ["9i"]}, {"point": "saddle 1", "what": "Between the two ends of its descents, Si2–F8 forms and H18 moves from F8 to F7.", "unstable_mode_per_cm": "141i", "that_mode_mostly_changes": ["Si2–F8"], "free_energy_at_25_C_kJ_per_mol": {"ωB97M-V": 57.1, "PBE0-D3(BJ)": 60.8, "r²SCAN-D4": 51.8, "LC-ωPBE-D3(BJ)": 62.2, "CCSD(T)": 66.6, "ωB97M-V in C-PCM": 66.3}, "energy_without_thermal_terms_by_ωB97M-V_kJ_per_mol": -17.3, "centre": "Si2", "centre's_charge": 1.91, "centre's_neighbours": [{"atoms": "Si2–O5", "group": "O(Si), which leaves", "length_ang": 1.677, "bond_order": 0.62, "charge": -1.02, "hydrogen_bonds_accepted": 1}, {"atoms": "Si2–O1", "group": "OH", "length_ang": 1.644, "bond_order": 0.75, "charge": -0.9, "hydrogen_bonds_accepted": 0, "angle_from_the_leaving_atom": 99}, {"atoms": "Si2–O3", "group": "OH", "length_ang": 1.646, "bond_order": 0.75, "charge": -0.91, "hydrogen_bonds_accepted": 0, "angle_from_the_leaving_atom": 97}, {"atoms": "Si2–O4", "group": "OH", "length_ang": 1.673, "bond_order": 0.67, "charge": -0.86, "hydrogen_bonds_accepted": 1, "angle_from_the_leaving_atom": 97}, {"atoms": "Si2–F8", "group": "F", "length_ang": 2.165, "bond_order": 0.23, "charge": -0.62, "hydrogen_bonds_accepted": 1, "angle_from_the_leaving_atom": 178}], "other_changing_bonds": [{"atoms": "F7–H18", "length_ang": 1.028, "bond_order": 0.53}, {"atoms": "F8–H18", "length_ang": 1.308, "bond_order": 0.28}]}, {"point": "intermediate 1", "what": "an adduct", "molecules": "Si₂H₆O₄F⁻ + HF + H₃O⁺ + 2 H₂O", "free_energy_at_25_C_kJ_per_mol": {"ωB97M-V": 43.0, "PBE0-D3(BJ)": 41.4, "r²SCAN-D4": 32.2, "LC-ωPBE-D3(BJ)": 43.5, "CCSD(T)": 50.7, "ωB97M-V in C-PCM": 49.6}, "energy_without_thermal_terms_by_ωB97M-V_kJ_per_mol": -34.9, "centre": "Si2", "centre's_charge": 1.91, "centre's_neighbours": [{"atoms": "Si2–O5", "group": "O(Si), which leaves", "length_ang": 1.766, "bond_order": 0.51, "charge": -0.99, "hydrogen_bonds_accepted": 1}, {"atoms": "Si2–O1", "group": "OH", "length_ang": 1.673, "bond_order": 0.7, "charge": -0.9, "hydrogen_bonds_accepted": 0, "angle_from_the_leaving_atom": 90}, {"atoms": "Si2–O3", "group": "OH", "length_ang": 1.687, "bond_order": 0.67, "charge": -0.88, "hydrogen_bonds_accepted": 1, "angle_from_the_leaving_atom": 91}, {"atoms": "Si2–O4", "group": "OH", "length_ang": 1.691, "bond_order": 0.65, "charge": -0.86, "hydrogen_bonds_accepted": 1, "angle_from_the_leaving_atom": 90}, {"atoms": "Si2–F7", "group": "F", "length_ang": 1.74, "bond_order": 0.48, "charge": -0.66, "hydrogen_bonds_accepted": 0, "angle_from_the_leaving_atom": 179}]}, {"point": "saddle 2", "what": "Between the two ends of its descents, H21 moves from O9 to F8, H22 moves from O10 to O5 and H23 moves from F8 to O10.", "unstable_mode_per_cm": "521i", "that_mode_mostly_changes": ["O10–H22", "O5–H22"], "free_energy_at_25_C_kJ_per_mol": {"ωB97M-V": 48.8, "PBE0-D3(BJ)": 46.4, "r²SCAN-D4": 36.1, "LC-ωPBE-D3(BJ)": 47.4, "CCSD(T)": 59.2, "ωB97M-V in C-PCM": 55.5}, "energy_without_thermal_terms_by_ωB97M-V_kJ_per_mol": -24.6, "centre": "Si2", "centre's_charge": 1.92, "centre's_neighbours": [{"atoms": "Si2–O5", "group": "OH(Si), which leaves", "length_ang": 1.857, "bond_order": 0.42, "charge": -0.91, "hydrogen_bonds_accepted": 0}, {"atoms": "Si2–O1", "group": "OH", "length_ang": 1.679, "bond_order": 0.67, "charge": -0.88, "hydrogen_bonds_accepted": 1, "angle_from_the_leaving_atom": 86}, {"atoms": "Si2–O3", "group": "OH", "length_ang": 1.662, "bond_order": 0.73, "charge": -0.91, "hydrogen_bonds_accepted": 0, "angle_from_the_leaving_atom": 91}, {"atoms": "Si2–O4", "group": "OH", "length_ang": 1.681, "bond_order": 0.66, "charge": -0.87, "hydrogen_bonds_accepted": 1, "angle_from_the_leaving_atom": 87}, {"atoms": "Si2–F7", "group": "F", "length_ang": 1.697, "bond_order": 0.52, "charge": -0.64, "hydrogen_bonds_accepted": 0, "angle_from_the_leaving_atom": 178}], "other_changing_bonds": [{"atoms": "O5–H22", "length_ang": 1.182, "bond_order": 0.44}, {"atoms": "F8–H21", "length_ang": 1.241, "bond_order": 0.32}, {"atoms": "F8–H23", "length_ang": 1.508, "bond_order": 0.16}, {"atoms": "O9–H21", "length_ang": 1.123, "bond_order": 0.51}, {"atoms": "O10–H22", "length_ang": 1.236, "bond_order": 0.39}]}, {"point": "intermediate 2", "what": "an adduct", "molecules": "Si₂H₇O₄F + HF + 3 H₂O", "free_energy_at_25_C_kJ_per_mol": {"ωB97M-V": 40.9, "PBE0-D3(BJ)": 44.1, "r²SCAN-D4": 37.0, "LC-ωPBE-D3(BJ)": 44.6, "CCSD(T)": 44.8, "ωB97M-V in C-PCM": 40.4}, "energy_without_thermal_terms_by_ωB97M-V_kJ_per_mol": -34.0, "centre": "Si2", "centre's_charge": 1.93, "centre's_neighbours": [{"atoms": "Si2–O5", "group": "OH(Si), which leaves", "length_ang": 1.862, "bond_order": 0.41, "charge": -0.86, "hydrogen_bonds_accepted": 0}, {"atoms": "Si2–O1", "group": "OH", "length_ang": 1.661, "bond_order": 0.71, "charge": -0.9, "hydrogen_bonds_accepted": 0, "angle_from_the_leaving_atom": 85}, {"atoms": "Si2–O3", "group": "OH", "length_ang": 1.672, "bond_order": 0.69, "charge": -0.89, "hydrogen_bonds_accepted": 1, "angle_from_the_leaving_atom": 88}, {"atoms": "Si2–O4", "group": "OH", "length_ang": 1.674, "bond_order": 0.68, "charge": -0.87, "hydrogen_bonds_accepted": 1, "angle_from_the_leaving_atom": 87}, {"atoms": "Si2–F7", "group": "F", "length_ang": 1.702, "bond_order": 0.52, "charge": -0.64, "hydrogen_bonds_accepted": 0, "angle_from_the_leaving_atom": 178}]}, {"point": "saddle 3", "what": "Between the two ends of its descents, Si2–O5 breaks.", "unstable_mode_per_cm": "146i", "that_mode_mostly_changes": ["Si2–O5"], "free_energy_at_25_C_kJ_per_mol": {"ωB97M-V": 40.0, "PBE0-D3(BJ)": 44.9, "r²SCAN-D4": 39.1, "LC-ωPBE-D3(BJ)": 47.0, "CCSD(T)": 44.2, "ωB97M-V in C-PCM": 40.0}, "energy_without_thermal_terms_by_ωB97M-V_kJ_per_mol": -28.9, "note": "By ωB97M-V, with the thermal terms, it lies under a neighbouring minimum, and so is no barrier from that side.", "centre": "Si2", "centre's_charge": 1.96, "centre's_neighbours": [{"atoms": "Si2–O5", "group": "OH(Si), which leaves", "length_ang": 2.247, "bond_order": 0.21, "charge": -0.88, "hydrogen_bonds_accepted": 0}, {"atoms": "Si2–O1", "group": "OH", "length_ang": 1.639, "bond_order": 0.74, "charge": -0.89, "hydrogen_bonds_accepted": 0, "angle_from_the_leaving_atom": 79}, {"atoms": "Si2–O3", "group": "OH", "length_ang": 1.648, "bond_order": 0.72, "charge": -0.88, "hydrogen_bonds_accepted": 1, "angle_from_the_leaving_atom": 84}, {"atoms": "Si2–O4", "group": "OH", "length_ang": 1.65, "bond_order": 0.72, "charge": -0.88, "hydrogen_bonds_accepted": 1, "angle_from_the_leaving_atom": 83}, {"atoms": "Si2–F7", "group": "F", "length_ang": 1.638, "bond_order": 0.57, "charge": -0.61, "hydrogen_bonds_accepted": 0, "angle_from_the_leaving_atom": 179}]}, {"point": "the products' complex", "molecules": "SiH₃O₃F + SiH₄O + HF + 3 H₂O", "free_energy_at_25_C_kJ_per_mol": {"ωB97M-V": 11.0, "PBE0-D3(BJ)": 8.3, "r²SCAN-D4": 6.0, "LC-ωPBE-D3(BJ)": 15.5, "CCSD(T)": 11.2, "ωB97M-V in C-PCM": 15.1}, "energy_without_thermal_terms_by_ωB97M-V_kJ_per_mol": -48.4, "centre": "Si2", "centre's_charge": 2.0, "centre's_neighbours": [{"atoms": "Si2–O5", "group": "OH(Si), which leaves", "length_ang": 3.617, "bond_order": 0, "charge": -0.89, "hydrogen_bonds_accepted": 1}, {"atoms": "Si2–O1", "group": "OH", "length_ang": 1.622, "bond_order": 0.78, "charge": -0.94, "hydrogen_bonds_accepted": 0}, {"atoms": "Si2–O3", "group": "OH", "length_ang": 1.617, "bond_order": 0.79, "charge": -0.93, "hydrogen_bonds_accepted": 0}, {"atoms": "Si2–O4", "group": "OH", "length_ang": 1.63, "bond_order": 0.75, "charge": -0.91, "hydrogen_bonds_accepted": 1}, {"atoms": "Si2–F7", "group": "F", "length_ang": 1.61, "bond_order": 0.62, "charge": -0.59, "hydrogen_bonds_accepted": 0}], "imaginary_modes_counted_as_real_per_cm": ["57i"]}], "barrier": {"at_25_C_kJ_per_mol": {"ωB97M-V": 57.1, "PBE0-D3(BJ)": 60.8, "r²SCAN-D4": 51.8, "LC-ωPBE-D3(BJ)": 62.2, "CCSD(T)": 66.6, "ωB97M-V in C-PCM": 66.3}, "range_over_the_methods_kJ_per_mol": 14.8, "that_range_as_percent_of_ωB97M-V's_barrier": 26, "by_ωB97M-V_it_runs": "from the separate reactants to saddle 1", "its_parts_by_ωB97M-V_kJ_per_mol": {"energy_in_a_vacuum": -29.3, "the_continuum": 12.0, "zero_point_energy": 15.4, "thermal_enthalpy": -3.5, "minus_T_times_entropy": 62.6}, "the_same_rise_by_the_structures'_B3LYP-D4_kJ_per_mol": 62.0}, "rates": [{"celsius": 25, "barrier_by_ωB97M-V_kJ_per_mol": 57.1, "log10_of_the_rate_per_second_with_1_mol_per_L_of_etchant_with_its_parts_together": {"ωB97M-V": 2.8, "PBE0-D3(BJ)": 2.1, "r²SCAN-D4": 3.7, "LC-ωPBE-D3(BJ)": 1.9, "CCSD(T)": 1.1, "ωB97M-V in C-PCM": 1.2}}, {"celsius": 80, "barrier_by_ωB97M-V_kJ_per_mol": 68.7, "log10_of_the_rate_per_second_with_1_mol_per_L_of_etchant_with_its_parts_together": {"ωB97M-V": 2.7, "PBE0-D3(BJ)": 2.2, "r²SCAN-D4": 3.5, "LC-ωPBE-D3(BJ)": 1.9, "CCSD(T)": 1.3, "ωB97M-V in C-PCM": 1.3}}], "ways_into_side_wells": [{"from": "the reactants' complex", "to": "an adduct", "point": "saddle 4", "what": "Between the two ends of its descents, Si2–F8 forms, H18 moves from F7 to O10, H19 moves from F8 to O9, H20 moves from O9 to F7 and H22 moves from O10 to O4.", "unstable_mode_per_cm": "193i", "that_mode_mostly_changes": ["Si2–F8", "F8–H19", "F7–H18", "F7–H20"], "free_energy_at_25_C_kJ_per_mol": {"ωB97M-V": 68.3, "PBE0-D3(BJ)": 69.2, "r²SCAN-D4": 57.4, "LC-ωPBE-D3(BJ)": 69.0, "CCSD(T)": 80.0, "ωB97M-V in C-PCM": 80.3}, "energy_without_thermal_terms_by_ωB97M-V_kJ_per_mol": 6.2, "centre": "Si2", "centre's_charge": 1.91, "centre's_neighbours": [{"atoms": "Si2–O5", "group": "O(Si), which leaves", "length_ang": 1.673, "bond_order": 0.63, "charge": -1.04, "hydrogen_bonds_accepted": 0}, {"atoms": "Si2–O1", "group": "OH", "length_ang": 1.653, "bond_order": 0.74, "charge": -0.91, "hydrogen_bonds_accepted": 0, "angle_from_the_leaving_atom": 96}, {"atoms": "Si2–O3", "group": "OH", "length_ang": 1.655, "bond_order": 0.73, "charge": -0.92, "hydrogen_bonds_accepted": 0, "angle_from_the_leaving_atom": 98}, {"atoms": "Si2–O4", "group": "OH", "length_ang": 1.666, "bond_order": 0.68, "charge": -0.87, "hydrogen_bonds_accepted": 1, "angle_from_the_leaving_atom": 100}, {"atoms": "Si2–F8", "group": "F", "length_ang": 2.119, "bond_order": 0.24, "charge": -0.62, "hydrogen_bonds_accepted": 1, "angle_from_the_leaving_atom": 178}], "other_changing_bonds": [{"atoms": "O4–H22", "length_ang": 1.519, "bond_order": 0.18}, {"atoms": "F7–H18", "length_ang": 1.237, "bond_order": 0.33}, {"atoms": "F7–H20", "length_ang": 1.421, "bond_order": 0.2}, {"atoms": "F8–H19", "length_ang": 1.305, "bond_order": 0.27}, {"atoms": "O9–H19", "length_ang": 1.084, "bond_order": 0.55}, {"atoms": "O9–H20", "length_ang": 1.039, "bond_order": 0.62}, {"atoms": "O10–H18", "length_ang": 1.126, "bond_order": 0.5}, {"atoms": "O10–H22", "length_ang": 1.03, "bond_order": 0.65}]}], "net_reaction": {"about": "That bond's reaction with the neutral reagent, between separate molecules in the continuum with no explicit water, each at 1 mol/L but for water, which is pure. Against eight measured equilibria, ωB97M-V's net reactions are 28 kJ/mol (109%) too favourable for the four in which HF replaces a borate's OH, and 6 (47%) off on average for the rest. Against the NBS tables (Wagman et al., J. Phys. Chem. Ref. Data 11, Suppl. 2, 1982), ωB97M-V in SMD hydrates a lone HF 14 kJ/mol (43%) too weakly, and a water 4 kJ/mol (16%) too strongly, which by itself makes the side with HF too high.", "smiles": "F + O[Si](O)(O)O[SiH3] >> O[SiH3] + O[Si](O)(O)F", "free_energy_at_25_C_kJ_per_mol": {"ωB97M-V": -29.5, "PBE0-D3(BJ)": -27.8, "r²SCAN-D4": -32.4, "LC-ωPBE-D3(BJ)": -26.5, "CCSD(T)": -28.0, "ωB97M-V in C-PCM": -26.4}, "energy_without_thermal_terms_by_ωB97M-V_kJ_per_mol": -22.8}, "other_saddles_or_held_points": {"about": "These are the structures' own B3LYP-D4 energies, with no thermal terms, above the reactants' complex. None is on the paths above.", "list": [{"between": ["intermediate 2", "an adduct"], "is_a_saddle": true, "energy_kJ_per_mol": 51.3, "changing_bonds_ang": ["O–H 1.19", "O–H 1.06", "F–H 1.36", "O–H 1.22"]}, {"between": ["the products' complex", "intermediate 1"], "is_a_saddle": true, "energy_kJ_per_mol": 56.1, "changing_bonds_ang": ["Si–O 1.96", "O–H 1.16", "O–H 1.26"]}, {"between": ["the products' complex", "an adduct"], "is_a_saddle": true, "energy_kJ_per_mol": 61.2, "changing_bonds_ang": ["Si–O 1.88", "O–H 1.28", "O–H 1.16", "F–H 1.20", "F–H 1.52", "O–H 1.15"]}]}, "starts_in_the_search": 9525, "series": ["Si–OSiH₃, with OH or F on the centre, in which what changes is the number of F groups on the centre", "Si–OSiH₃, with OH or OSiH₃ on the centre, in which what changes is the number of OSiH₃ groups on the centre", "Si(OH)₂–OSiH₃, with OH or O⁻ on the centre, in which what changes is the number of O⁻ groups on the centre", "Si(OH)₃ bound to another Si through O, in which what changes is the group that leaves", "Si–OSiH₃, with OH or CH₃ on the centre, in which what changes is the number of CH₃ groups on the centre", "Si–OSiH₃, with OH or H on the centre, in which what changes is the number of H groups on the centre", "Si–OSiH₃, with OH or NH₂ on the centre, in which what changes is the number of NH₂ groups on the centre", "Si(OH)₃ bound to SiH₃ through a bridge, in which what changes is the bridge", "Si(OH)₃–OSiH₃ with each etchant"], "structures_ang": {"the separate cluster": ["O -1.291 1.929 0.038", "Si -0.788 0.436 0.470", "O 0.247 0.451 1.739", "O -2.203 -0.311 0.795", "O 0.019 -0.307 -0.720", "Si 1.414 -0.958 -1.309", "H -0.630 2.605 -0.171", "H -0.037 0.858 2.571", "H -2.192 -1.245 1.052", "H 2.207 0.100 -1.977", "H 2.203 -1.549 -0.201", "H 1.050 -2.008 -2.287"], "the reactants' complex": ["O 0.301 -0.060 -1.682", "Si 0.638 1.110 -0.555", "O 1.670 0.562 0.580", "O -0.798 1.566 0.054", "O 1.338 2.345 -1.319", "Si 2.198 3.751 -1.318", "F -1.583 0.051 2.136", "F 0.413 -1.045 2.346", "O -1.185 -2.142 -1.023", "O 0.250 -3.218 0.782", "O -3.123 -1.203 0.330", "H 1.024 -0.371 -2.251", "H 1.329 -0.071 1.253", "H -1.158 1.088 0.836", "H 3.395 3.605 -0.457", "H 2.607 4.032 -2.712", "H 1.346 4.851 -0.808", "H -0.600 -0.516 2.278", "H 1.137 -3.460 0.470", "H -2.006 -1.784 -0.502", "H -0.657 -1.343 -1.332", "H 0.384 -2.468 1.410", "H -0.587 -2.621 -0.325", "H -3.677 -1.893 0.728", "H -2.656 -0.767 1.081"], "saddle 1": ["O -2.446 -0.764 1.367", "Si -1.121 -0.360 0.483", "O -1.145 -0.477 -1.159", "O -0.068 0.751 1.160", "O -0.185 -1.723 0.763", "Si -0.193 -2.931 1.887", "F -1.309 3.089 -1.238", "F -2.267 1.438 0.107", "O 2.170 -1.517 -0.778", "O 1.181 2.372 -2.114", "O 2.152 0.985 -0.214", "H -3.152 -0.101 1.378", "H -1.641 0.214 -1.620", "H -0.435 1.644 1.249", "H -0.240 -2.372 3.260", "H -1.357 -3.828 1.685", "H 1.059 -3.701 1.707", "H -1.744 2.372 -0.644", "H 1.673 3.186 -2.306", "H 2.262 0.012 -0.531", "H 2.009 -1.723 -1.712", "H 1.327 -1.729 -0.315", "H 0.289 2.665 -1.816", "H 1.361 0.944 0.415", "H 1.816 1.554 -1.013"], "intermediate 1": ["O -2.688 -0.433 -0.955", "Si -1.149 -1.016 -0.655", "O -0.050 -1.260 -1.912", "O -0.646 -1.374 0.919", "O -0.575 0.641 -0.449", "Si -1.467 2.018 -0.241", "F -1.714 -2.653 -0.831", "F 2.283 0.874 2.327", "O 0.134 0.106 2.900", "O 1.923 1.044 -0.191", "O 2.633 -0.969 -1.563", "H -3.360 -1.116 -1.090", "H -0.144 -2.139 -2.309", "H -0.811 -2.289 1.191", "H -0.489 3.084 0.096", "H -2.429 1.893 0.880", "H -2.186 2.417 -1.474", "H 3.066 -0.744 -2.401", "H 2.351 0.263 -0.711", "H -0.208 -0.439 2.118", "H 1.270 0.530 2.618", "H 0.902 0.888 -0.282", "H 2.147 0.967 0.789", "H 1.683 -1.144 -1.788", "H -0.479 0.850 3.014"], "saddle 2": ["O -2.034 -0.567 -0.364", "Si -0.682 -1.226 -1.111", "O -0.500 -1.193 -2.763", "O 0.580 -1.781 -0.149", "O 0.069 0.465 -0.949", "Si -0.742 1.936 -1.013", "F -1.391 -2.765 -1.205", "F 2.512 1.013 1.894", "O 0.880 -0.662 2.229", "O 2.447 0.724 -0.607", "O -1.613 0.143 2.317", "H -2.808 -1.150 -0.347", "H -0.050 -0.414 -3.118", "H 0.590 -2.744 -0.041", "H 0.302 2.946 -1.300", "H -1.391 2.252 0.277", "H -1.736 1.903 -2.106", "H -1.736 1.100 2.410", "H 2.930 -0.087 -0.835", "H 0.829 -1.126 1.340", "H 1.639 0.158 2.111", "H 1.239 0.543 -0.801", "H 2.556 0.858 0.395", "H -1.845 -0.054 1.380", "H -0.045 -0.274 2.355"], "intermediate 2": ["O -2.600 -0.199 -0.987", "Si -1.146 -0.977 -0.787", "O -0.058 -1.088 -2.051", "O -0.614 -1.417 0.738", "O -0.470 0.721 -0.431", "Si -1.363 2.146 -0.237", "F -1.807 -2.516 -1.094", "F 2.147 0.786 2.636", "O -0.173 0.191 2.817", "O 1.957 1.016 -0.073", "O 2.680 -1.102 -1.558", "H -3.362 -0.764 -1.177", "H -0.162 -1.901 -2.568", "H -0.783 -2.341 0.975", "H -0.345 3.142 0.166", "H -2.365 1.991 0.834", "H -1.981 2.551 -1.514", "H 3.166 -0.879 -2.366", "H 2.389 0.260 -0.552", "H -0.372 -0.429 2.060", "H 1.157 0.520 2.752", "H 0.593 0.822 -0.267", "H 2.156 0.908 0.882", "H 1.733 -1.142 -1.827", "H -0.375 -0.299 3.629"], "saddle 3": ["O -1.206 -0.397 -2.637", "Si -0.659 -0.951 -1.196", "O -1.596 -0.729 0.141", "O 0.972 -1.080 -0.976", "O -0.249 1.247 -0.972", "Si -0.575 2.423 -2.115", "F -0.947 -2.557 -1.343", "F 2.279 0.129 2.510", "O -0.912 -2.394 2.298", "O 1.656 -1.976 1.580", "O 0.652 1.965 1.358", "H -1.560 -1.056 -3.254", "H -1.710 0.183 0.448", "H 1.467 -0.246 -1.001", "H 0.187 2.154 -3.354", "H -0.135 3.714 -1.531", "H -2.024 2.479 -2.402", "H 1.270 1.319 1.771", "H 1.503 -1.781 0.626", "H -1.157 -1.989 3.144", "H 2.011 -0.810 2.112", "H 0.128 1.537 -0.077", "H 0.748 -2.190 1.933", "H 1.138 2.803 1.328", "H -1.281 -1.796 1.610"], "the products' complex": ["O 0.217 -0.413 2.185", "Si -0.850 -1.346 1.396", "O -2.187 -0.598 0.882", "O -0.174 -2.167 0.161", "O 1.077 1.629 0.676", "Si 0.307 3.102 0.676", "F -1.356 -2.383 2.518", "F 1.826 0.638 -1.657", "O -0.036 -0.738 -2.180", "O -2.255 0.689 -1.512", "O 2.347 -2.953 0.325", "H 0.596 0.352 1.677", "H -2.218 -0.118 0.016", "H 0.772 -2.483 0.256", "H 1.256 4.193 0.343", "H -0.806 3.115 -0.307", "H -0.220 3.281 2.047", "H 2.928 -2.194 0.496", "H -2.136 1.651 -1.443", "H -0.848 -0.179 -2.078", "H -0.093 -1.371 -1.423", "H 1.413 1.270 -0.184", "H -3.073 0.565 -2.020", "H 2.516 -3.561 1.063", "H 0.992 0.019 -1.912"], "saddle 4": ["O 0.117 1.590 -2.086", "Si 0.636 0.376 -1.092", "O 1.388 -0.957 -1.720", "O -0.184 0.162 0.342", "O 1.999 1.167 -0.529", "Si 3.493 0.799 0.023", "F -3.664 -1.569 0.765", "F -1.073 -0.612 -1.860", "O -3.331 -0.167 -1.224", "O -1.366 -1.947 1.151", "O 0.809 1.202 2.617", "H -0.689 1.380 -2.578", "H 0.784 -1.602 -2.116", "H 0.235 0.579 1.142", "H 3.459 -0.367 0.944", "H 4.414 0.485 -1.099", "H 4.021 1.974 0.757", "H -2.472 -1.786 1.011", "H -2.301 -0.348 -1.506", "H -3.530 -0.732 -0.376", "H -3.423 0.772 -0.986", "H -0.877 -1.105 0.812", "H -1.171 -2.032 2.099", "H 1.204 2.083 2.519", "H 1.520 0.657 2.989"]}, "run_times": ["search by a learned potential (OrbMol-v2) plus a model of solvation (25 atoms): 617 s on 32 vCPUs (AMD EPYC).", "convergence of saddles, with the descents to their ends, by B3LYP-D4 in C-PCM water, in PySCF, 8 runs (25 atoms): 514 to 1,353 s each on 8 vCPUs (AMD EPYC, Intel Xeon).", "relaxation of the lowest candidates by B3LYP-D4 in C-PCM water, in PySCF, 6 runs (25 atoms): 216 to 498 s each on 8 vCPUs (AMD EPYC, Intel Xeon).", "vibrations by B3LYP-D4 in C-PCM water, in PySCF, 8 runs (25 atoms): 524 to 1,024 s each on 16 vCPUs (AMD EPYC, Intel Xeon).", "def2-TZVPD single points in PySCF, in four functionals in SMD water, and in ωB97M-V also in C-PCM and a vacuum, 17 runs (2 to 25 atoms): 11 to 980 s each on 4 vCPUs (AMD EPYC).", "search by a learned potential (OrbMol-v2) plus a model of solvation, 3 runs (12 to 13 atoms): 74 to 165 s each on 16 vCPUs (AMD EPYC).", "relaxation of the lowest candidates by B3LYP-D4 in C-PCM water, in PySCF, 6 runs (2 to 13 atoms): 12 to 195 s each on 4 vCPUs (AMD EPYC).", "vibrations by B3LYP-D4 in C-PCM water, in PySCF, 6 runs (2 to 13 atoms): 7 to 180 s each on 4 vCPUs (AMD EPYC).", "search by a learned potential (OrbMol-v2) plus a model of solvation, 3 runs (2 to 8 atoms): 11 to 142 s each on 4 vCPUs (AMD EPYC)."]}